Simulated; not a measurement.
{"formula": "Ge4Se3S", "space_group": "P-1", "property": "point defect", "of": {"defect": "interstitial Se"}, "method": {"name": "HSE06 supercell at one k-point, with the atoms relaxed from where r²SCAN+rVV10 left them after a search in PBEsol, and corrected for its size, with r²SCAN+rVV10's changes of energy in a larger supercell of 144 atoms", "program": "VASP 6.6.1, with our DFT code for the band gap and the permittivities, and pydefect 0.10.1 for the correction", "known_error": "This sort of defect wasn't checked systematically, but donors' levels deeper than 0.1 eV were 0.3 eV from measured ones on average, and anion vacancies' 0.5 eV; those tests had no larger supercell and no relaxation in the hybrid."}, "notes": ["Charges from +4 to −2 were calculated, in a supercell of 64 atoms whose images lie 11.8 Å apart. There, at one mean-value k-point, away from Γ, VASP relaxed 97 defect structures with PBEsol, and then, with r²SCAN+rVV10, the best at each charge that the defect held. A relaxation stops, often at its first step in the second functional, once it is predicted to gain under 4 meV more in the first or 8 meV in the second, and that gain is counted. One that runs out of steps may have up to 50 meV left. The size correction (after Kumagai and Oba) uses a static permittivity of 17 to 22 by axis.", "Each charge's spin was chosen in PBEsol, at a k-point that splits degenerate levels, so a higher one may be the true one. Only its likeliest places were calculated, so a lower one may have been missed. Only the nearest neighbours are listed, so longer bonds may be left out.", "The remaining notes are on the crystal's structure and ground state.", "The gap in r²SCAN+rVV10 is typically 20 to 30% too narrow, by our tests."], "caution": "Some of these results are doubtful; see the notes after them.", "structure": {"cell": {"a": 5.877, "b": 5.877, "c": 11.481, "alpha": 101.78, "beta": 102.24, "gamma": 100.62}, "sites": [["Ge", "2i", 0.1279, 0.2457, 0.1247], ["Ge", "2i", 0.2415, 0.6162, 0.6207], ["Ge", "2i", 0.244, 0.8698, 0.3799], ["Ge", "2i", 0.3624, 0.255, 0.8678], ["Se", "2i", 0.2074, 0.6968, 0.1511], ["Se", "2i", 0.2975, 0.8065, 0.8499], ["Se", "2i", 0.3034, 0.2988, 0.3547], ["S", "2i", 0.1889, 0.2113, 0.6501]], "relaxed_in": "r²SCAN+rVV10", "starting_structure": "an ordered model of a disordered alloy, made by putting other elements into a structure from the Materials Project or the Crystallography Open Database and relaxing it with the learned potential PET-OMat"}, "values": {"host_band_gap_eV": 1.46, "stable_charges": null, "transition_levels": [{"charges": "+2/0", "above_valence_band_eV": null, "below_conduction_band_eV": null}, {"charges": "0/-2", "above_valence_band_eV": null, "below_conduction_band_eV": null}]}, "ground_state": {"method": "r²SCAN+rVV10", "program": "our DFT code", "energy_above_hull_meV_per_atom": 31, "magnetic_order": "none"}, "notes_on_the_results": {"notes": ["VASP then relaxed the perfect cell and seven of the defect's structures in HSE06, on the same lattice but without dispersion forces. The perfect cell's atoms moved by up to 0.01 Å, which gained 0.02 eV, and the defect's structures were given the same moves beforehand. The valence-band top is the perfect cell's highest level, moved by r²SCAN's step from its k-point to the true top. The gap of 1.46 eV is HSE06's by our DFT code on r²SCAN's structure, plus the 0.01 eV by which relaxing widened it at the cell's k-point.", "With r²SCAN+rVV10, VASP also relaxed the states that are stable or nearly so in a larger supercell, of 144 atoms whose images lie 15.6 Å apart, and corrected them likewise. That changed their energies by 0.00 eV at +2, −0.01 eV at +1, −0.05 eV at 0 and −0.43 eV at −2. HSE06 wasn't run in that cell, and its energies at those charges are given the same changes.", "As the Fermi level rises through the gap, the defect's charge seems to go from +2 to 0, then −2. (+2/0) isn't settled, and came out 0.21 eV above the valence-band top and 1.25 eV below the conduction-band bottom. It takes more than one electron at once (negative U), and there the charge +1 lies 0.23 eV higher. (0/−2) isn't settled: at a charge of −1, the search for a trapped hole found only one that has at most a quarter of its orbital on any one atom, and whose depth this method can't give. Such a carrier can still be a small polaron that one atom shares with its neighbours. By r²SCAN or r²SCAN+rVV10, with the self-interaction taken out, most that we examined had over two thirds of their orbital on seven atoms. Whatever that state's energy, the charges 0 and −2 cross 1.01 eV above the valence-band top and 0.45 eV below the conduction-band bottom. The charge of 0 may not be stable at all, since the state at a charge of −1 may lie lower.", "Counting from the valence-band top, the study from r²SCAN+rVV10's energies, in HSE06's gap of 1.45 eV on r²SCAN's structure, has (+2/0) at 0.15 eV; (0/−2) unsettled at 0.90 eV.", "At a charge of −2, it has 2 Ge at 2.33 to 2.79 Å, and one Ge atom has moved 1.4 Å away from it. At a charge of 0, it has 1 S at 2.22 Å and 3 Ge at 2.60 to 2.68 Å, and one S atom has moved 0.9 Å away from it. At a charge of +2, it has 3 Ge at 2.38 to 2.77 Å and 1 S at 2.89 Å, and 2 Ge atoms have moved 0.8 Å off their sites.", "At a charge of +4 it can rearrange, but the best such structure that was found misses being stable by 0.47 eV where it comes nearest: it has 3 Ge at 2.47 to 2.51 Å and 1 S at 2.96 Å, and 3 Ge atoms have moved 0.8 to 1.0 Å off their sites.", "The defect's own relaxation in HSE06 gained 0.06 eV at +4, 0.03 eV at +3, 0.04 eV at +2, 0.02 eV at +1, 0.03 eV at 0 and 0.01 eV at −2.", "The following capture's numbers are only for information, and aren't settled, since one of its two states isn't counted as stable. At a charge of +2 the defect can capture an electron from the conduction-band bottom, which frees 1.02 eV. The atoms then move, by 16.1 amu^½ Å in mass-weighted distance, and give 0.58 eV to phonons, so the emission peaks at 0.44 eV. Of that relaxation, 0.03 eV is the correction for the cell's size, mostly for the ions' polarisation beyond it. The motion and its forces are only those within the cell. By the forces that set off that motion, the phonons' mean energy is 17 meV, and so the Huang–Rhys factor is 33. That makes the band 0.24 eV wide at half its height in the cold, and 0.42 eV at 300 K. The two states' parabolas cross 0.08 eV up, which is the classical barrier to capture without light. Any error in HSE06's gap passes into these energies. This capture is at the level (+2/+1), 0.44 eV above the valence-band top and 1.02 eV below the conduction-band bottom. That isn't among the levels above, since the state at a charge of +1 misses being stable by 0.23 eV where it comes nearest. In that state, with one unpaired electron and 36% of the atoms' spin on one Se, one S and two Ge, it has 1 S at 2.18 Å and 2 Ge at 2.60 Å, and one S atom has moved 1.0 Å away from it.", "That near the valence-band top, and at so high a charge, (+2/0) may not lie in the gap at all, given the error of the correction for the cell's size.", "These further numbers aren't settled. A state at a charge of −1 isn't counted, since a carrier is held only weakly or loosely, and a distortion that wasn't calculated might trap it. If it is counted, then by HSE06's own states, at +4, +3, +2, +1, 0, −1 and −2, the metastable (−1/−2) lies 0.50 eV above the valence-band top, and the uncounted state at a charge of −1 misses being stable by 0.51 eV."]}, "run_times": {"this_property": ["Our DFT code, r²SCAN single point (16 atoms, 32 k-points): 13 s on 4 vCPUs (AMD EPYC).", "Our DFT code, r²SCAN single point (16 atoms, 140 k-points): 18 s on 16 vCPUs (AMD EPYC).", "Our DFT code, r²SCAN single point with band energies, 3 runs (16 atoms): from 8 s (60 k-points, bands at 4 k-points) to 20 s (32 k-points, bands at 133 k-points) on 16 vCPUs (AMD EPYC), summing to 41 s.", "Our DFT code, r²SCAN single point with band energies (16 atoms, 32 k-points, bands at 15 k-points): 17 s on 4 vCPUs (AMD EPYC).", "Our DFT code, HSE06 single point with band energies (16 atoms, 60 k-points, bands at 9 k-points): 6.8 min on 32 vCPUs (AMD EPYC).", "Our DFT code, r²SCAN DFPT Γ-point phonons, permittivity and Born charges with their ground state (16 atoms, 84 k-points, 216-point k-mesh for the density and further k-points of its own for the field's response): 7.6 min on 16 vCPUs (AMD EPYC).", "pydefect, finite-size charge corrections, 101 runs: 2 to 6 s each on 4 vCPUs, summing to 4.6 min.", "Its runs, timed or not, include those on the perfect crystal, and the semilocal search for the defect's structures."]}}